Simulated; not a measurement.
{"formula": "Ca3GeO", "space_group": "Pm-3m", "property": "barrier to an ion's migration", "of": {"ion": "Ca", "charge": 2, "mechanism": "interstitial", "path": "the easiest"}, "method": {"name": "r²SCAN in a supercell, on paths from nudged elastic bands in the learned potential PET-MAD", "program": "The DFT code, with UPET 0.3.1 and ASE 3.30 for the paths", "known_error": "For insulators' own interstitials we have compared only four barriers with measurements, and plain r²SCAN was 0.2 to 0.4 eV too low for F in three fluorites, and 0.06 for Ag in AgBr."}, "notes": ["The barrier is the least energy, above the lowest form of one isolated interstitial, at which the hops that were found join into an endless path. The energy to make the interstitial, its binding to other defects, and zero-point motion are left out.", "The potential's own values, the hops' lengths and the size corrections come from structures that the learned potential PET-MAD relaxed and DFT didn't. The potential was trained on r²SCAN, and has no notion of charge.", "Each energy has its own size correction, for the strain between the defect and its periodic copies, which the potential finds in a cell of 320 atoms.", "Fixed settings of the search for hops, unless a run says otherwise: BFGS relaxes the defect's forms to 0.015 eV/Å or for 150 steps, whichever comes first. A band starts with 5 to 9 images between its ends, and has springs of 1 eV/Å² and the improved tangent. FIRE moves it to 0.3 eV/Å or for 25 steps, and then, with its top image climbing and looser limits for the others, to 0.04 eV/Å or for 80 steps. A band that passes a resting place is split there. A top image that hasn't settled is then moved on its own, by BFGS. A hop is given up if its ends relax to other places, if over 0.12 eV/Å is left on its top image, or if an atom jumps over 2.2 Å between images. In a larger cell BFGS relaxes each form and saddle to 0.01 eV/Å or for 110 steps, with a saddle kept from moving along its band. Any band still running 120 minutes into the search is stopped, and so is any relaxation at 180 minutes.", "Fixed settings of DFT's correction of a hop: it takes up to 10 quasi-Newton steps, which start from the potential's force constants and move no atom over 0.2 Å. They end once the next is predicted to change the energy by under 0.02 eV, or 0.06 after the last that is allowed, and that change is added. A saddle whose first forces reach 0.15 eV/Å (rms) is also tested by a step off it.", "The remaining notes are on the crystal's structure and ground state.", "A measured crystal that otherwise matches it is reported with a distortion to a lower symmetry, which the calculated one lacks."], "caution": "Some of these results are doubtful; see the notes after them.", "values": {"barrier_eV": 0.26, "path_crosses_the_crystal": "in the ab plane", "hops_calculated_in_DFT": [{"between": "two like forms of the interstitial", "atoms_move_by_Å": [1.51, 1.1, 1.1], "saddle_above_the_lowest_form_eV": 0.26}], "neighbours_of_the_ion_that_moves_farthest": {"at_the_limiting_saddle": "1 O at 2.31 Å and 2 Ge at 2.74 Å", "nearest_other_atom_there": "Ca at 2.71 Å", "nearest_O_there_had_they_not_moved": "2.53 Å"}, "size_correction_in_the_barrier_eV": 0.0, "by_the_learned_potential_alone": {"barrier_eV": 0.21, "energies_along_the_limiting_hop_without_size_correction_eV": [0.0, 0.04, 0.13, 0.19, 0.2, 0.09, 0.0], "limiting_hop_bows_by_Å": 0.0}}, "structure": {"cell": {"a": 4.704}, "sites": [["Ca", "3c", 0, 0.5, 0.5], ["Ge", "1a", 0, 0, 0], ["O", "1b", 0.5, 0.5, 0.5]], "relaxed_in": "r²SCAN", "starting_structure": "a calculated one from the Materials Project"}, "ground_state": {"method": "r²SCAN", "program": "dft", "energy_above_hull_meV_per_atom": 0, "magnetic_order": "none"}, "notes_on_the_results": {"notes": ["The supercell has 80 atoms and repeats every 13.3 Å, with the crystal's lattice held. The interstitial is made by adding Ca²⁺, against a uniform background charge, so no polaron goes with it. The crystal's gap is too narrow to tell whether the interstitial keeps that charge, or passes some of it to the bands.", "In PET-MAD the perfect supercell is slightly unstable: relaxed from small random shifts, its atoms end up to 0.26 Å from their sites, and its energy falls by 5.0 meV per atom, or 0.40 eV in all. The hops are those of the distorted supercell, with one of each kind standing for the rest.", "As the potential relaxes it, without DFT, the interstitial is a pair of Ca atoms 2.39 Å apart, in place of one on a site of Ca.", "For the interstitial, DFT's energy is that of a structure which the potential relaxed and DFT didn't, since DFT's forces on it were already small.", "On the potential's interstitial and saddle, r²SCAN found forces of 0.04 eV/Å (rms). Relaxing the saddle in r²SCAN moved atoms by up to 0.07 Å. That took 1 step for the saddle.", "Joining hops into one network in all three directions takes 0.36 eV, by a calculation that rests partly on structures which only the potential relaxed.", "In the supercell the potential has 0.20 eV for the saddle that limits its own easiest path, and on the same structures, with no atom moved, a second potential, PET-OMat, has 0.24 eV.", "The search follows a limited number of forms and hops, and can miss a lower path. Of 4 candidate hops, 3 were followed to a saddle, and 1 of those proved to be several hops in a row.", "The remaining notes are on the crystal's structure and ground state.", "In r²SCAN, a gap as narrow as this crystal's is often half the real one, or less."]}, "run_times": {"this_property": ["The learned potential PET-MAD, relaxations and nudged elastic bands for an interstitial's hops (81 atoms, at least 3 paths, minima and saddles relaxed again with 321 atoms): 3.9 min on 16 vCPUs (AMD EPYC).", "The learned potential PET-MAD, finite-difference Hessian to precondition DFT's steps, 2 runs (81 atoms): 87 to 88 s each on 4 vCPUs (AMD EPYC).", "r²SCAN single point, 3 runs (81 atoms, 4 k-points, charged cell): 34 to 45 s each on 16 vCPUs, summing to 2.0 min.", "Together these used 1.8 vCPU-hours."]}}